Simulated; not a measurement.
{"formula": "Al2O3", "crystal": "Al2O3", "space_group": "R-3c", "property": "how much a point defect lowers the lattice thermal conductivity", "of": {"defect": "Na on Al's site", "site": "12c (0, 0, 0.1482)", "charge": -2, "unpaired_electrons": 0, "guest's_distance_from_that_site_in_r²SCAN_Å": 0.14, "masses_amu": {"Na": 23.0, "Al": 27.0}, "1e20_per_cm3_as_percent_of_the_atoms": 0.085}, "series": ["Defects on Al's site in Al2O3, at a charge of −2, as scatterers of heat", "Na on Al's site in Al2O3, at each charge, as a scatterer of heat", "Na on Al's site in different crystals, at a charge of −2, as a scatterer of heat"], "method": {"programs": "VASP 6.6.1 for the forces, phono3py 4.13 for three-phonon scattering and the Boltzmann equation, FourPhonon 1.3 for four-phonon scattering, and our own scripts for the sum over the three lowest branches, isotope scattering (by Tamura's formula), relaxations, force constants and T-matrix", "steps": ["The defect's spin and starting structure were taken from a separate search of ours in VASP, among several structures. By that search's energies in r²SCAN, set against HSE06's band edges, this is its stable charge for Fermi levels from 2.51 to 8.11 eV above the valence-band top, in a gap of 8.11 eV.", "It was relaxed in r²SCAN in supercells of 80 and 160 sites, and from r²SCAN's structure in HSE06 and in PBEsol in 80, each at that method's own lattice constants, in a uniform background charge. Its distances and stretching constants are given for the large supercell in r²SCAN, and for the small one in the other two.", "In each of those, force constants were calculated for the guest and its first neighbours, and for any far-moved or spin-bearing atoms and their neighbours, by moves of ±0.02 Å, with symmetry used for equivalent atoms. In r²SCAN's small supercell that was done for the nearest 11 atoms, out to about the second neighbours, and every method takes the outer ones' part from there. HSE06 and PBEsol take the change from the small supercell to the large one from r²SCAN. Further out, to about 8 Å, the change in the force constants comes from the defect's strain and the pure crystal's third-order constants.", "Each phonon's rate of scattering is the T-matrix's, which holds to all orders for one defect in an endless crystal (after Mingo and others, 2010). It's averaged over the defect's orientations, multiplied by the concentration, and added to the phonon's other rates. A rate that is given for a frequency is a weighted mean over the phonons within about 12% of it, each scaled to it as the fourth power (or within about 20% and as the square, for the pure crystal's). So near a sharp resonance it can be far from the rate at that very frequency. Mass and bonds interfere, so their separate parts don't add up to the whole. A resonance here is a frequency at which one scattering channel's phase shift rises through an odd multiple of π/2, where that channel scatters as strongly as it can. It may be sharp or very broad, and is counted only if the shift goes on by at least 0.1π before it falls back. The shifts are found with the crystal's spectrum smoothed over about 0.2% of its highest frequency, so a resonance that needs a sharper feature of that spectrum, such as a flat band's edge, isn't counted. In 200 tests on coarser grids of frequencies and wavevectors, 96% gave the same result within 3%. In the others the lowest resonance moved by up to 60%, or was found on only one grid.", "The pure crystal was relaxed in each method, at 0 K and with no thermal expansion. HSE06's was relaxed in r²SCAN with the hybrid's change in the forces and stress added, as found in a supercell of 80 atoms.", "Its harmonic force constants come from moving each atom by ±0.02 Å, in r²SCAN in a supercell of 160 atoms. HSE06's and PBEsol's are those, plus the method's own difference from r²SCAN in 80 atoms. Each supercell has one k-point, away from Γ, and a cutoff of 420 eV. The dipoles' long-range part has VASP's Born charges in PBEsol, and the electronic permittivity in r²SCAN from our DFT code. It's multiplied by 1.01 in HSE06 and 0.92 in PBEsol, as fitted to their distant force constants.", "Its third- and fourth-order constants were fitted to the forces in small, randomly shaken supercells, in r²SCAN and in PBEsol. HSE06 has no fit of its own. It takes r²SCAN's, with the third order multiplied by 0.99, the ratio of the two methods' cubic forces in one shaken supercell.", "The conductivity is the lattice's alone, with three-phonon, four-phonon and natural isotope scattering, and is a mean over directions unless one is named. Relaxation times were summed over a mesh of 2,535 wavevectors, except in the three lowest branches, which our own script summed over 6,000 distinct ones that crowd towards Γ. There the three- and four-phonon rates are interpolated, with the three-phonon ones near Γ calculated on meshes two and four times as fine. For longer waves than were calculated, both are taken to fall as the square of the frequency. What the full solution of the Boltzmann equation adds to the relaxation times' result was taken from a mesh of 441 wavevectors, and the tunnelling between branches was added."], "known_error": "This method missed our pass mark against measurements at 300 K. For 11 impurities that give few free carriers, r²SCAN's added thermal resistivity is typically off by a factor of 1.6, either way, where the mark was 1.5. The worst three are off by 2.5 to 3, and the conductivity itself typically by 22%. Of 21 pairs of their samples that differ clearly, 15 are in the right order. A twelfth impurity gave no result. No oxide is in that check. It's much worse for dopants that give free carriers. For five in Si, 3C-SiC and GaN, the measured added resistivity is typically four times r²SCAN's, and can be far more, probably because the carriers' own scattering is left out. So these values aren't those of a crystal with that many free carriers. The change in the force constants is cut off beyond the nearest atoms, in every method alike. Against r²SCAN's own forces for a frozen sound wave, on ten dopants, that put the bonds' part of the scattering off by about 10% in the middle of the acoustic band, and by a typical factor of 1.5 (2.7 at worst) at the lowest frequencies tested, either way. Against published calculations of 12 defects, r²SCAN's added resistivity is within 40% for nine. For three shallow dopants it's about two to four times smaller than theirs, which we haven't explained."}, "results": {"r²SCAN": {"mean_conductivity_at_300_K_without_free_carriers_W_per_m_K": {"pure": 38.8, "1e17 per cm³": 38.8, "1e18 per cm³": 38.8, "1e19 per cm³": 38.1, "1e20 per cm³": 33.5, "1e21 per cm³": 20.9}, "defects_per_cm3_that_lower_it_by": {"a tenth": 6.6e+19, "half": "over 1e21"}, "with_1e20_defects_per_cm3": {"fall_at_300_K_percent": 14, "added_thermal_resistivity_at_300_K_m_K_per_kW": 4.1, "conductivity_at_300_K_with_part_of_the_scattering_W_per_m_K": {"the change of mass alone": 38.7, "the change of the bonds alone": 33.1}, "other_conductivities_W_per_m_K": {"across c, at 300 K": {"pure": 38.9, "with_defects": 33.7}, "along c, at 300 K": {"pure": 38.7, "with_defects": 33.0}, "at 200 K": {"pure": 76.0, "with_defects": 59.9}, "at 400 K": {"pure": 26.5, "with_defects": 23.9}, "at 600 K": {"pure": 16.7, "with_defects": 15.7}, "with boundaries that limit free paths to 20 nm, at 300 K": {"pure": 13.3, "with_defects": 11.6}, "with boundaries that limit free paths to 100 nm, at 300 K": {"pure": 22.5, "with_defects": 18.9}, "with boundaries that limit free paths to 1000 nm, at 300 K": {"pure": 32.2, "with_defects": 27.1}}, "below_which_half_of_the_heat_is_carried_by_relaxation_times_at_300_K": {"frequency_THz": {"pure": 5.1}, "free_path_nm": {"pure": 53}}, "mean_scattering_rates_of_phonons_at_300_K_per_ns": {"2 THz": {"by_the_defects": 0.36, "by_their_mass_alone": 0.0015, "by_their_bonds_alone": 0.36, "in_the_pure_crystal": 33}, "3 THz": {"by_the_defects": 1.8, "by_their_mass_alone": 0.0083, "by_their_bonds_alone": 1.9, "in_the_pure_crystal": 75}, "4 THz": {"by_the_defects": 6.2, "by_their_mass_alone": 0.029, "by_their_bonds_alone": 6.8, "in_the_pure_crystal": 130}, "6 THz": {"by_the_defects": 57, "by_their_mass_alone": 0.21, "by_their_bonds_alone": 75, "in_the_pure_crystal": 260}, "8 THz": {"by_the_defects": 110, "by_their_mass_alone": 1.2, "by_their_bonds_alone": 110, "in_the_pure_crystal": 360}, "12 THz": {"by_the_defects": 150, "by_their_mass_alone": 2.3, "by_their_bonds_alone": 150, "in_the_pure_crystal": 350}}}, "lowest_resonance": {"frequency_THz": 7.7}, "the_guest's_neighbours": [{"to": "3 O", "distance_Å": 2.03, "stretching_constant_eV_per_Å2": 7.5}, {"to": "3 O", "distance_Å": 2.21, "stretching_constant_eV_per_Å2": 2.4}], "Al's_neighbours_in_the_pure_crystal": [{"to": "3 O", "distance_Å": 1.85, "stretching_constant_eV_per_Å2": 6.7}, {"to": "3 O", "distance_Å": 1.97, "stretching_constant_eV_per_Å2": 1.5}], "principal_stiffnesses_against_moving_that_atom_alone_eV_per_Å2": {"Na": [9.9, 15.4, 15.4], "Al in the pure crystal": [20.3, 23.0, 23.0]}}, "HSE06": {"mean_conductivity_at_300_K_without_free_carriers_W_per_m_K": {"pure": 36.7, "1e17 per cm³": 36.7, "1e18 per cm³": 36.6, "1e19 per cm³": 36.0, "1e20 per cm³": 31.7, "1e21 per cm³": 20.0}, "defects_per_cm3_that_lower_it_by": {"a tenth": 6.8e+19, "half": "over 1e21"}, "with_1e20_defects_per_cm3": {"fall_at_300_K_percent": 13, "added_thermal_resistivity_at_300_K_m_K_per_kW": 4.3, "conductivity_at_300_K_with_part_of_the_scattering_W_per_m_K": {"the change of mass alone": 36.6, "the change of the bonds alone": 31.4}, "other_conductivities_W_per_m_K": {"across c, at 300 K": {"pure": 36.7, "with_defects": 31.9}, "along c, at 300 K": {"pure": 36.6, "with_defects": 31.3}, "at 200 K": {"pure": 71.3, "with_defects": 56.4}, "at 400 K": {"pure": 25.2, "with_defects": 22.7}, "at 600 K": {"pure": 15.9, "with_defects": 15.0}, "with boundaries that limit free paths to 20 nm, at 300 K": {"pure": 12.9, "with_defects": 11.2}, "with boundaries that limit free paths to 100 nm, at 300 K": {"pure": 21.5, "with_defects": 18.1}, "with boundaries that limit free paths to 1000 nm, at 300 K": {"pure": 30.5, "with_defects": 25.8}}, "below_which_half_of_the_heat_is_carried_by_relaxation_times_at_300_K": {"frequency_THz": {"pure": 5.1}, "free_path_nm": {"pure": 51}}, "mean_scattering_rates_of_phonons_at_300_K_per_ns": {"2 THz": {"by_the_defects": 0.4, "by_their_mass_alone": 0.0016, "by_their_bonds_alone": 0.41, "in_the_pure_crystal": 35}, "3 THz": {"by_the_defects": 2.0, "by_their_mass_alone": 0.0086, "by_their_bonds_alone": 2.1, "in_the_pure_crystal": 80}, "4 THz": {"by_the_defects": 6.9, "by_their_mass_alone": 0.03, "by_their_bonds_alone": 7.6, "in_the_pure_crystal": 140}, "6 THz": {"by_the_defects": 65, "by_their_mass_alone": 0.22, "by_their_bonds_alone": 85, "in_the_pure_crystal": 280}, "8 THz": {"by_the_defects": 110, "by_their_mass_alone": 1.3, "by_their_bonds_alone": 110, "in_the_pure_crystal": 380}, "12 THz": {"by_the_defects": 160, "by_their_mass_alone": 2.4, "by_their_bonds_alone": 160, "in_the_pure_crystal": 380}}}, "lowest_resonance": {"frequency_THz": 7.4}, "the_guest's_neighbours": [{"to": "3 O", "distance_Å": 2.02, "stretching_constant_eV_per_Å2": 7.6}, {"to": "3 O", "distance_Å": 2.21, "stretching_constant_eV_per_Å2": 2.3}], "Al's_neighbours_in_the_pure_crystal": [{"to": "3 O", "distance_Å": 1.85, "stretching_constant_eV_per_Å2": 6.4}, {"to": "3 O", "distance_Å": 1.97, "stretching_constant_eV_per_Å2": 1.4}], "principal_stiffnesses_against_moving_that_atom_alone_eV_per_Å2": {"Na": [9.2, 15.1, 15.1], "Al in the pure crystal": [19.9, 22.7, 22.7]}}, "PBEsol": {"mean_conductivity_at_300_K_without_free_carriers_W_per_m_K": {"pure": 35.9, "1e17 per cm³": 35.9, "1e18 per cm³": 35.8, "1e19 per cm³": 35.2, "1e20 per cm³": 30.9, "1e21 per cm³": 19.3}, "defects_per_cm3_that_lower_it_by": {"a tenth": 6.6e+19, "half": "over 1e21"}, "with_1e20_defects_per_cm3": {"fall_at_300_K_percent": 14, "added_thermal_resistivity_at_300_K_m_K_per_kW": 4.5, "conductivity_at_300_K_with_part_of_the_scattering_W_per_m_K": {"the change of mass alone": 35.8, "the change of the bonds alone": 30.6}, "other_conductivities_W_per_m_K": {"across c, at 300 K": {"pure": 36.1, "with_defects": 31.3}, "along c, at 300 K": {"pure": 35.5, "with_defects": 30.2}, "at 200 K": {"pure": 69.5, "with_defects": 54.7}, "at 400 K": {"pure": 24.7, "with_defects": 22.2}, "at 600 K": {"pure": 15.6, "with_defects": 14.6}, "with boundaries that limit free paths to 20 nm, at 300 K": {"pure": 12.7, "with_defects": 11.0}, "with boundaries that limit free paths to 100 nm, at 300 K": {"pure": 21.2, "with_defects": 17.8}, "with boundaries that limit free paths to 1000 nm, at 300 K": {"pure": 29.9, "with_defects": 25.3}}, "below_which_half_of_the_heat_is_carried_by_relaxation_times_at_300_K": {"frequency_THz": {"pure": 5.0}, "free_path_nm": {"pure": 49}}, "mean_scattering_rates_of_phonons_at_300_K_per_ns": {"2 THz": {"by_the_defects": 0.42, "by_their_mass_alone": 0.0018, "by_their_bonds_alone": 0.43, "in_the_pure_crystal": 36}, "3 THz": {"by_the_defects": 2.2, "by_their_mass_alone": 0.0095, "by_their_bonds_alone": 2.3, "in_the_pure_crystal": 81}, "4 THz": {"by_the_defects": 7.7, "by_their_mass_alone": 0.033, "by_their_bonds_alone": 8.6, "in_the_pure_crystal": 140}, "6 THz": {"by_the_defects": 78, "by_their_mass_alone": 0.26, "by_their_bonds_alone": 97, "in_the_pure_crystal": 280}, "8 THz": {"by_the_defects": 110, "by_their_mass_alone": 1.5, "by_their_bonds_alone": 110, "in_the_pure_crystal": 360}, "12 THz": {"by_the_defects": 150, "by_their_mass_alone": 2.8, "by_their_bonds_alone": 160, "in_the_pure_crystal": 380}}}, "lowest_resonance": {"frequency_THz": 7.2}, "the_guest's_neighbours": [{"to": "3 O", "distance_Å": 2.03, "stretching_constant_eV_per_Å2": 7.2}, {"to": "3 O", "distance_Å": 2.22, "stretching_constant_eV_per_Å2": 2.2}], "Al's_neighbours_in_the_pure_crystal": [{"to": "3 O", "distance_Å": 1.86, "stretching_constant_eV_per_Å2": 6.4}, {"to": "3 O", "distance_Å": 1.97, "stretching_constant_eV_per_Å2": 1.6}], "principal_stiffnesses_against_moving_that_atom_alone_eV_per_Å2": {"Na": [8.6, 14.3, 14.3], "Al in the pure crystal": [19.0, 21.7, 21.7]}}}, "agreement": "At 300 K, 1e20 of these defects per cm³ lower the mean conductivity by 14% in r²SCAN, 13% in HSE06 and 14% in PBEsol. So the methods agree closely on the added resistivity, whose largest value is 1.08 times the smallest. Beside that of the Al that it replaces, the guest's mean stiffness is 38% lower in r²SCAN, 40% lower in HSE06 and 41% lower in PBEsol. In every method the change of the bonds alone scatters more than that of mass. The lowest resonance is at 7.7 THz in r²SCAN, 7.4 THz in HSE06 and 7.2 THz in PBEsol.", "structure": {"host": {"cell_in_Å": {"r²SCAN": {"a": 4.754, "c": 12.98}, "HSE06": {"a": 4.751, "c": 12.973}, "PBEsol": {"a": 4.773, "c": 13.008}}, "sites_in_r²SCAN": [["Al", "12c", 0.0, 0.0, 0.1482], ["O", "18e", 0.3063, 0.0, 0.25]], "starting_structure": "a measured one from the Crystallography Open Database"}, "the_guest's_place_in_r²SCAN_as_fractions_of_the_cell": [0.0, 0.0, 0.137], "nearby_atoms_in_r²SCAN_in_Å_from_the_guest_with_x_along_a_and_y_in_the_plane_of_a_and_b": [["Na", 0.0, 0.0, 0.0], ["O", 1.06, 1.56, -0.75], ["O", -1.89, 0.14, -0.75], ["O", 0.82, -1.7, -0.75], ["O", 1.54, 0.03, 1.58], ["O", -0.8, 1.32, 1.58], ["O", -0.75, -1.35, 1.58], ["Al", 0.0, 0.0, 2.68], ["Al", -2.33, 1.34, 0.63], ["Al", 0.01, -2.68, 0.63], ["Al", 2.32, 1.35, 0.63], ["Al", -2.39, -1.37, -1.53], ["Al", 0.01, 2.75, -1.53], ["Al", 2.38, -1.38, -1.53]]}, "notes": {"on all the methods": ["These values are for this defect alone, spread at random, with no clusters or precipitates. The higher concentrations may be far more than the crystal can dissolve.", "A charged defect comes with free carriers or with other defects that balance its charge, and their own scattering is left out, as is any heat that carriers conduct. For a shallow dopant, the free carriers can scatter more than the dopant does.", "The charge's pull on the ions is included only within the supercell. In 16 tests in r²SCAN, carrying it on to 11 Å by Coulomb's law typically raised the added resistivity by about 10% (from −4 to +21%), so it's probably a little low here, unless other charges screen that pull. The rates at the lowest frequencies typically rose by half, and at most nearly threefold, while some others fell. In 56 more tests it moved the lowest resonance by over 10% in about a tenth, and at most by a factor of two.", "Spin–orbit coupling is left out.", "In r²SCAN, the added resistivity at 1e20 per cm³ changes by 0.3% without the finest mesh of wavevectors, by relaxation times, and by 5.5% if the second neighbours' own force constants come from the strain alone.", "One of the pure crystal's shear moduli can be found from its long waves in two ways, which elasticity requires to agree. As speeds of sound, they differ by 7% in r²SCAN, probably from errors in the supercell's most distant force constants. ", "The pure crystal's own force constants and scattering rates were calculated once beforehand, in 304 core-hours, which the runs below leave out.", "VASP prints its BRMIX warning once in a charged cell's first, rough run, since that starts from neutral atoms' density. That one is harmless."]}, "run_times": ["r²SCAN relaxation in VASP, 3 runs (80 to 160 atoms): 306 to 2,106 s each on 16 vCPUs (AMD EPYC, Intel Xeon).", "r²SCAN force constants in VASP, 3 runs (80 to 160 atoms): 971 to 1,843 s each on 16 vCPUs (AMD EPYC).", "the change in the force constants, and the supercell's stability, 4 runs: 2 to 3 s each on 4 vCPUs (AMD EPYC).", "the T-matrix, and the Boltzmann equation in phono3py, 3 runs: 170 to 259 s each on 16 vCPUs (AMD EPYC, Intel Xeon).", "the scattering's phase shifts, for any resonances, 3 runs: 75 to 80 s each on 16 vCPUs (AMD EPYC).", "HSE06 relaxation in VASP (80 atoms): 437 s on 16 vCPUs (Intel Xeon).", "HSE06 force constants in VASP (80 atoms): 3,442 s on 16 vCPUs (AMD EPYC).", "PBEsol relaxation in VASP (80 atoms): 138 s on 16 vCPUs (AMD EPYC).", "PBEsol force constants in VASP (80 atoms): 370 s on 16 vCPUs (AMD EPYC)."]}